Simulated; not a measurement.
{"title": "The residual resistivity of RuAl (CsCl type) with Ta on sites of Al, 11.8 for each 100 of all its sites, which is 24% of its Al sites", "composition, at.%": {"Ru": 50.0, "Al": 38.2, "Ta": 11.8}, "the perfect crystal": "RuAl (CsCl type), Pm-3m (221)", "series": ["The residual resistivity of RuAl (CsCl type) with Ta on sites of Al", "The residual resistivity of RuAl (CsCl type) with defects, about 12 for each 100 of all the crystal's sites", "The residual resistivity of aluminides with Ta on sites of Al, about 12 for each 100 of all the crystal's sites"], "method": "The Kubo–Greenwood formula, summed by our own script on the levels and velocities of plane-wave PAW DFT in VASP 6.6.1, in r²SCAN, PBEsol and LDA, all on structures that PBEsol relaxed at 400 eV on 2×2×2 k-points. Each method has one self-consistent run on each cell, on 8 other inequivalent k-points, at 400 eV, with a Gaussian smearing of 0.1 eV and the PBE PAW datasets Al, Ru and Ta. The runs have no spin, and no moments were tried. A periodic cell conducts perfectly by itself, so each one's conductivity, as a mean over directions, was summed with an added scattering rate η of 0.1 to 0.5 eV (a Lorentzian's half width), and fitted to 1/(ρ + aη) + cη. The result is the cells' mean ρ, and the extrapolation is our own. The atoms are at rest, so it leaves out phonons, as well as grain boundaries, surfaces, spin–orbit coupling and localisation beyond the cell.", "structures found by": "Three supercells of different shapes each had 106 Ru and 106 Al sites. In each, 25 random Al atoms were replaced by Ta. Each cell was shaken and relaxed on the learned potential PET-MAD, and PBEsol then relaxed its atoms and its cell. The disorder is frozen in, and wasn't annealed. We didn't calculate whether the crystal would hold so much, or would hold it in this form, so a real film may instead have other defects, clusters or a second phase.", "our tests": "We compared about 680 of our results with about 3 defects for each 100 sites, in PBEsol, with the dilute limit by another method and program, which they needn't match exactly. In hosts with ample carriers, about 530 defects with no spin gave a median of 0.99 times that limit, with four fifths between 0.78 and 1.22 times, and all between 0.3 and 2.5. Another 70 weak scatterers, whose limit is under 5 µΩ·cm, gave 0.8 to 2.3 times, and 34 that were run with spin 0.2 to 1.9. In semimetals and other hosts with few carriers, 46 gave 0.1 to 3.3 times. That leaves out the cases that we call unresolved and ten whose guests lay in another place, and no larger amount was compared. The functionals share these errors, so their spread is no bound on them.", "lab check": "This method narrowly passed its lab check on crystals. r²SCAN (or PBEsol, for three with moments) was off by a factor of 1.32 on average, where our limit for passing is 1.35, against the measured residual resistivities of 21 crystals with 2 to 26% of vacancies or solutes. It gave 0.6 to 1.3 times the measured value, but 3.5 times for one nitride whose perfect crystal is unstable. It put in the right order all ten pairs that differ only in amount, and whose measured values differ by over 20%. None had interstitials or exchanged atoms, and none was of NiAl, TiN, Ru, Mo, Rh or Ir.", "results": {"r²SCAN": {"the residual resistivity, in µΩ·cm": 60.5, "the same from each cell alone, µΩ·cm": [52.9, 73.4, 55.1], "the same from η of 0.2 to 0.6 eV, µΩ·cm": 63.1, "the same for the perfect crystal, which should give zero, µΩ·cm": 0.2, "states at the Fermi level, per eV and atom": 0.5, "the perfect crystal's states there": 0.78}, "PBEsol": {"the residual resistivity, in µΩ·cm": 58.5, "the same from each cell alone, µΩ·cm": [52.1, 64.8, 58.7], "the same from η of 0.2 to 0.6 eV, µΩ·cm": 61.3, "the same for the perfect crystal, which should give zero, µΩ·cm": 0.2, "states at the Fermi level, per eV and atom": 0.55, "the perfect crystal's states there": 0.81}, "LDA": {"the residual resistivity, in µΩ·cm": 59.0, "the same from each cell alone, µΩ·cm": [52.7, 64.8, 59.4], "the same from η of 0.2 to 0.6 eV, µΩ·cm": 61.9, "the same for the perfect crystal, which should give zero, µΩ·cm": 0.2, "states at the Fermi level, per eV and atom": 0.55, "the perfect crystal's states there": 0.81}}, "the methods' range, as % of their mean": 3, "the resistivity over the number of defects for each 100 of all the sites, µΩ·cm": {"r²SCAN": 5.1, "PBEsol": 5.0, "LDA": 5.0}, "the relaxed cells, in PBEsol": {"density, g/cm³": 9.95, "the perfect crystal's density, g/cm³": 8.06, "swelling over the perfect crystal with as many sites, % by volume (unsure by 0.5 points or more)": 4.0, "the largest principal strain of any cell against the perfect crystal, at equal volumes, % (unsure by up to 2 points)": 0.1, "rms move of the atoms from their sites, Å": 0.04, "shortest and typical distance from an atom of the first element to the nearest of the second, Å": {"Ta–Ta": [3.04, 3.12], "Ta–Al": [2.89, 2.97], "Ta–Ru": [2.54, 2.58], "Al–Al": [2.92, 2.97], "Al–Ru": [2.56, 2.58], "Ru–Ru": [2.91, 2.97]}}, "the first cell": {"vectors, Å": [[-0.007, -12.073, 6.038], [3.008, -6.027, -12.062], [15.073, 3.026, 3.017]], "atoms, Å": [["Al", 4.54, -10.58, -7.58], ["Al", 4.54, -16.57, -4.49], ["Al", 4.56, -13.58, -4.52], ["Al", 4.51, -10.54, -1.46], ["Al", 4.49, -10.53, 1.5], ["Al", 4.47, -10.52, 4.51], ["Al", 4.53, -7.55, -4.49], ["Al", 4.52, -7.57, -1.46], ["Al", 4.48, -7.57, 1.49], ["Al", 4.5, -7.56, 4.5], ["Al", 4.53, -4.53, -7.57], ["Al", 4.52, -4.56, 1.52], ["Al", 7.51, -10.58, -7.56], ["Al", 4.49, -13.55, 1.51], ["Al", 4.51, -1.49, 1.52], ["Al", 7.53, -16.57, -4.52], ["Al", 7.51, -13.6, -4.51], ["Al", 7.55, -13.58, -1.51], ["Al", 7.55, -10.57, -4.52], ["Al", 7.53, -10.52, -1.48], ["Al", 7.55, -10.5, 1.52], ["Al", 7.56, -7.54, -7.57], ["Al", 7.55, -7.54, -1.46], ["Al", 7.54, -7.55, 1.53], ["Al", 7.51, -7.55, 4.5], ["Al", 7.53, -4.53, -7.55], ["Al", 7.54, -4.55, -1.47], ["Al", 7.55, -4.54, 1.51], ["Al", 7.56, -1.49, -1.47], ["Al", 10.56, -7.53, -7.58], ["Al", 10.56, -16.57, -4.49], ["Al", 10.55, -13.58, -1.5], ["Al", 10.53, -10.56, -4.53], ["Al", 10.57, -10.54, 1.52], ["Al", 10.56, -10.52, 4.51], ["Al", 10.56, -7.53, -4.53], ["Al", 10.56, -7.52, -1.46], ["Al", 10.57, -7.53, 1.5], ["Al", 10.53, -7.54, 4.48], ["Al", 13.56, -13.59, -4.51], ["Al", 10.58, -4.52, -7.56], ["Al", 10.6, -4.54, -4.52], ["Al", 10.57, -4.56, -1.5], ["Al", 10.54, -4.56, 1.49], ["Al", 10.54, -4.56, 4.52], ["Al", 10.57, -1.5, -1.5], ["Al", 10.55, -1.5, 1.49], ["Al", 13.53, -7.52, -7.54], ["Al", 10.54, 1.54, 1.5], ["Al", 13.54, -13.58, -1.48], ["Al", 13.55, -10.51, -1.5], ["Al", 13.54, -10.51, 1.53], ["Al", 13.56, -10.49, 4.54], ["Al", 13.53, -7.51, -4.55], ["Al", 13.54, -7.52, -1.49], ["Al", 13.54, -7.52, 1.57], ["Al", 13.56, -7.55, 4.5], ["Al", 13.57, -7.55, 7.55], ["Al", 13.55, -4.52, -7.54], ["Al", 13.52, -4.53, -4.53], ["Al", 13.52, -4.56, -1.46], ["Al", 13.52, -4.56, 1.54], ["Al", 13.56, -4.55, 4.51], ["Al", 13.55, -1.52, -4.51], ["Al", 13.52, -1.5, -1.51], ["Al", 16.57, -4.5, -7.55], ["Al", 16.55, -13.58, -1.51], ["Al", 16.53, -10.53, 1.53], ["Al", 1.48, -13.53, 1.49], ["Al", 16.55, -7.54, -1.47], ["Al", 1.48, -10.55, -1.47], ["Al", 1.51, -10.54, 1.46], ["Al", 1.52, -10.55, 4.53], ["Al", 16.54, -4.5, -4.56], ["Al", 1.49, -7.58, -1.48], ["Al", 1.51, -7.59, 1.53], ["Al", 4.55, -13.61, -7.54], ["Al", 1.49, -4.53, -1.48], ["Al", 1.52, -4.54, 1.52], ["Al", 1.5, -1.45, -1.5], ["Al", 4.53, -7.51, -10.56], ["Ru", 0.01, -6.05, 3.01], ["Ru", 3.03, -18.07, -5.99], ["Ru", 3.02, -15.09, -6.0], ["Ru", 3.01, -15.09, -3.01], ["Ru", 3.01, -12.07, -6.04], ["Ru", 3.0, -12.05, -2.99], ["Ru", 3.01, -12.07, 0.01], ["Ru", 2.99, -12.05, 3.0], ["Ru", 3.02, -9.04, -9.07], ["Ru", 3.03, -9.04, -6.04], ["Ru", 3.02, -9.06, -2.98], ["Ru", 3.0, -9.05, -0.01], ["Ru", 3.0, -9.06, 3.01], ["Ru", 3.0, -6.03, -9.07], ["Ru", 2.99, -6.04, -6.02], ["Ru", 2.99, -6.05, -3.0], ["Ru", 2.97, -6.06, 0.02], ["Ru", 3.01, -6.05, 3.01], ["Ru", 2.99, -3.01, -6.03], ["Ru", 3.0, -3.01, -3.01], ["Ru", 2.99, -3.01, 0.02], ["Ru", 3.0, 0.04, 0.03], ["Ru", 6.03, -15.08, -6.01], ["Ru", 6.03, -15.08, -2.99], ["Ru", 6.04, -12.07, -6.03], ["Ru", 6.07, -12.05, -2.99], ["Ru", 6.04, -12.03, 0.01], ["Ru", 6.0, -12.04, 3.01], ["Ru", 6.04, -9.06, -9.07], ["Ru", 6.05, -9.06, -6.06], ["Ru", 6.03, -9.05, -2.98], ["Ru", 6.03, -9.05, 0.01], ["Ru", 6.0, -9.04, 3.0], ["Ru", 5.99, -9.06, 6.03], ["Ru", 6.05, -6.01, -9.06], ["Ru", 6.05, -6.03, -6.03], ["Ru", 6.03, -6.05, -2.99], ["Ru", 6.04, -6.05, 0.03], ["Ru", 6.0, -6.06, 2.99], ["Ru", 6.05, -3.03, -6.03], ["Ru", 6.03, -3.01, -2.99], ["Ru", 6.03, -3.01, 0.01], ["Ru", 6.0, -3.02, 3.0], ["Ru", 6.02, 0.04, 0.02], ["Ru", 9.02, -15.09, -2.99], ["Ru", 9.0, -12.07, -6.03], ["Ru", 9.01, -12.05, -2.99], ["Ru", 9.03, -12.06, 0.02], ["Ru", 9.06, -12.06, 3.03], ["Ru", 9.04, -9.06, -6.05], ["Ru", 9.05, -9.05, -3.0], ["Ru", 9.04, -9.03, 0.02], ["Ru", 9.06, -9.03, 3.0], ["Ru", 9.07, -9.03, 6.03], ["Ru", 9.03, -6.01, -9.04], ["Ru", 9.06, -6.03, -6.05], ["Ru", 9.06, -6.04, -2.99], ["Ru", 9.03, -6.03, 0.01], ["Ru", 9.05, -6.05, 3.01], ["Ru", 9.05, -3.01, -6.04], ["Ru", 9.05, -3.0, -2.98], ["Ru", 9.05, -3.02, -0.01], ["Ru", 9.09, -3.03, 3.01], ["Ru", 9.08, 0.03, -0.02], ["Ru", 12.07, -15.08, -3.0], ["Ru", 12.05, -12.1, -6.05], ["Ru", 12.07, -12.08, -2.99], ["Ru", 12.08, -12.04, 0.0], ["Ru", 12.08, -12.04, 3.05], ["Ru", 12.04, -9.03, -6.05], ["Ru", 12.05, -9.01, -3.02], ["Ru", 12.07, -9.02, 0.02], ["Ru", 12.04, -9.04, 3.02], ["Ru", 12.02, -9.0, 6.02], ["Ru", 12.08, -6.02, -9.05], ["Ru", 12.04, -6.04, -6.05], ["Ru", 12.06, -6.04, -3.01], ["Ru", 12.06, -6.04, 0.02], ["Ru", 12.03, -6.02, 3.04], ["Ru", 12.04, -6.06, 6.02], ["Ru", 12.06, -3.02, -6.04], ["Ru", 12.07, -3.04, -2.98], ["Ru", 12.03, -3.03, -0.01], ["Ru", 12.02, -3.03, 3.03], ["Ru", 12.04, 0.04, -0.02], ["Ru", 12.03, 0.01, 3.01], ["Ru", 15.04, -15.06, -2.99], ["Ru", 15.04, -12.08, -3.0], ["Ru", 15.01, -12.05, 0.01], ["Ru", 15.03, -12.05, 3.02], ["Ru", 15.04, -9.05, -6.04], ["Ru", 15.05, -9.03, -3.02], ["Ru", 15.05, -9.02, 0.01], ["Ru", 15.06, -9.05, 3.01], ["Ru", 15.09, -9.01, 6.02], ["Ru", 15.05, -6.02, -6.05], ["Ru", 15.02, -6.03, -3.01], ["Ru", 15.04, -6.05, 0.03], ["Ru", 15.06, -6.02, 3.02], ["Ru", 15.08, -6.06, 6.01], ["Ru", 15.04, -3.03, -6.05], ["Ru", 15.03, -3.03, -3.0], ["Ru", 15.06, -3.04, 0.01], ["Ru", 15.08, -3.03, 3.01], ["Ru", 15.06, 0.05, 0.01], ["Ru", 15.09, 0.02, 3.01], ["Ta", 4.53, -13.53, -1.52], ["Ta", 4.56, -10.57, -4.5], ["Ta", 4.56, -7.54, -7.6], ["Ta", 4.52, -4.52, -4.54], ["Ta", 4.49, -4.58, -1.4], ["Ta", 4.49, -1.42, -1.46], ["Ta", 7.54, -10.51, 4.53], ["Ta", 7.57, -7.61, -4.52], ["Ta", 10.51, -13.59, -4.51], ["Ta", 7.65, -4.53, -4.5], ["Ta", 7.53, -4.56, 4.47], ["Ta", 7.51, -13.5, 1.52], ["Ta", 7.57, -1.49, 1.53], ["Ta", 10.56, -10.52, -1.47], ["Ta", 10.64, -1.51, -4.51], ["Ta", 13.49, -10.56, -4.53], ["Ta", 16.62, -10.64, -4.58], ["Ta", 13.53, -1.53, 1.44], ["Ta", 13.55, -1.51, 4.49], ["Ta", 13.54, 1.62, 1.52], ["Ta", 16.56, -10.56, -1.45], ["Ta", 16.56, -7.49, -4.49], ["Ta", 16.54, -4.61, -1.49], ["Ta", 16.53, -1.5, -4.6], ["Ta", 1.4, -4.49, -4.49]]}, "run_times": ["relaxations with the learned potential PET-MAD, and not DFT, 4 runs (212 atoms): 25 to 30 s each on 4 vCPUs (AMD EPYC).", "PBEsol relaxation, in VASP, 4 runs (212 atoms): 563 to 1,711 s each on 32 vCPUs (AMD EPYC).", "r²SCAN single point with optical matrix elements, in VASP, 6 runs (212 atoms): 1,900 to 4,031 s each on 32 vCPUs (AMD EPYC).", "PBEsol single point with optical matrix elements, in VASP, 6 runs (212 atoms): 965 to 2,335 s each on 32 vCPUs (AMD EPYC, Intel Xeon).", "LDA single point with optical matrix elements, in VASP, 6 runs (212 atoms): 1,950 to 2,524 s each on 32 vCPUs (AMD EPYC, Intel Xeon)."]}